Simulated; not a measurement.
{"formula": "Zn3Ga3Al", "space_group": "P6_3/m", "property": "relaxed structure and formation energy", "method": {"name": "r²SCAN", "program": "dft", "known_error": "On alloys and other crystals with few anions or none in our tests, it missed measured formation enthalpies by 0.05 eV per atom and volumes by 1.5% on average. Its competing phases and elements may have used any of our builds. Put on one zero, their energies agreed within 0.13 meV per atom in nine of ten, but about one magnetic run in fifty ended in another state."}, "notes": ["A learned potential took the relaxation's first steps, and DFT finished it. No distortion of lower symmetry was looked for, except any that an order of spins or orbitals brings, so the crystal may be unstable against one.", "The hull is built from a list of measured and predicted phases of these elements, in the same method. Most of those were relaxed by a learned potential and then loosely by DFT, which in a few left the potential's cell as it was.", "The states at the Fermi level are averaged over about 0.1 eV.", "The formation energy is relative to hcp Zn, α-Ga and fcc Al.", "Our list of phases has no other structure of this formula, so none was compared."], "values": {"formation_energy_eV_per_atom": 0.126, "energy_above_hull_meV_per_atom": 126, "cohesive_energy_eV_per_atom": 2.23, "band_gap_eV": 0.0, "states_at_fermi_level_per_eV_per_atom": 0.35, "unenhanced_sommerfeld_coefficient_mJ_per_K2_per_mol_of_atoms": 0.82, "density_g_per_cm3": 6.35, "volume_Å3_per_atom": 16.15, "magnetic_order": "none", "dimensions_of_bonding": 3, "is_polar": false, "nearest_neighbours_Å": {"Zn–Ga": 2.67, "Zn–Al": 2.8}, "neighbours": {"Zn": "5 Ga at 2.67 to 2.93 Å, 6 Zn (2 at 2.72 and 4 at 2.86 Å) and 1 Al at 2.80 Å [anticuboctahedron]", "Ga": "5 Zn at 2.67 to 2.93 Å, 3 Al (1 at 2.80 and 2 at 2.90 Å) and 4 Ga (2 at 2.84 and 2 at 2.93 Å) [anticuboctahedron]", "Al": "3 Zn at 2.80 Å and 9 Ga (3 at 2.80 and 6 at 2.90 Å) [anticuboctahedron]"}, "lowest_mixture_of_other_formulas": [{"formula": "Ga", "share_of_atoms": 0.429}, {"formula": "Zn", "share_of_atoms": 0.429}, {"formula": "Al", "share_of_atoms": 0.143}], "energy_above_that_mixture_meV_per_atom": 126}, "structure": {"cell": {"a": 7.391, "c": 4.78}, "sites": [["Zn", "6h", 0.0564, 0.2347, 0.25], ["Ga", "6h", 0.4667, 0.3719, 0.25], ["Al", "2c", "1/3", "2/3", 0.25]], "relaxed_in": "r²SCAN", "before_relaxation": {"source": "a calculated one from the Alexandria database", "space_group": "P6_3/m", "cell": {"a": 7.415, "c": 5.039}, "sites": [["Zn", "6h", 0.0545, 0.2357, 0.25], ["Ga", "6h", 0.4693, 0.3743, 0.25], ["Al", "2c", "1/3", "2/3", 0.25]]}}, "notes_on_the_results": {"notes": ["No lower state came from starting with parallel spins."]}, "run_times": {"relaxation_and_ground_state": ["The learned potential PET-MAD, first guess at the structure, which DFT may not use (14 atoms): 19 s on 4 vCPUs (AMD EPYC).", "r²SCAN single point, 4 runs (14 atoms): from 12 s (175 k-points, light settings) to 20 s (175 k-points, spin-polarised, light settings) on 4 vCPUs (Intel Xeon), summing to 71 s.", "r²SCAN relaxation, 3 runs (14 atoms): from 5 s (200 k-points, 4 steps) to 26 s (490 k-points, 9 steps) on 16 vCPUs, summing to 50 s.", "r²SCAN single point with band energies (14 atoms, 216 k-points, bands at 128 k-points): 11 s on 16 vCPUs (AMD EPYC).", "Together these used 22 vCPU-minutes."]}}